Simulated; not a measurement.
{"formula": "Ca5(PO4)3F", "space_group": "P6_3/m", "property": "the elastic constants, and the bulk, shear and Young's moduli", "method": {"name": "small strains, starting from the crystal as relaxed in rVV10", "program": "VASP 6.6.1", "run_in": "rVV10", "as_run": ["VASP strained the relaxed crystal, in rVV10."], "in_general": "The cell is strained slightly along each independent direction, its atoms are relaxed, and the elastic constants are read from the stresses, in the ground state's own method and magnetic order. The moduli are Hill's means for a dense polycrystal at 0 K. They say how a perfect crystal gives at first, and nothing of when it yields or breaks. Our DFT code, VASP or ABINIT gives the forces and stresses, and our own scripts fit the constants to them. Outside our DFT code they also relax the atoms, and they correct VASP's stress for its cutoff."}, "notes": ["VASP strained the relaxed crystal, in rVV10."], "caution": "Some of these results are doubtful; see the notes after them.", "values": {"bulk_modulus_in_GPa": null, "shear_modulus_in_GPa": null, "Young's_modulus_in_GPa": null}, "structure": {"cell": {"a": 9.431, "c": 6.895}, "sites": [["Ca", "4f", "1/3", "2/3", 0.001], ["Ca", "6h", 0.0049, 0.247, 0.25], ["P", "6h", 0.3978, 0.3688, 0.25], ["O", "6h", 0.1597, 0.6747, 0.25], ["O", "6h", 0.5324, 0.1219, 0.25], ["O", "12i", 0.0855, 0.3407, 0.5684], ["F", "2a", 0, 0, 0.25]], "relaxed_in": "rVV10", "starting_structure": "a measured one from the Crystallography Open Database"}, "notes_on_the_results": {"notes": ["Stiffness: a strain of about 1% moves atoms by up to 0.22 Å, too far for the stresses to be taken as linear in it, so there are no reliable elastic constants. The crystal is very soft along that motion, or unstable. Atoms of the site O3 move furthest, one of them roughly along [21−1], under the strain ε₁ = −1%, ε₄ = −1.5% (x along a and y in the plane of a and b).", "A linear fit to the stresses all the same gives, in GPa, C₁₁ = 146, C₁₂ = 50.5, C₁₃ = 65.4, C₃₃ = 187, C₄₄ = 24.2 (atoms relaxed under strains of about 1%, x along a and y in the plane of a and b). Hill's mean of those gives a bulk modulus of 92.3 GPa and a shear modulus of 36.8 GPa. These numbers may be far off, and don't count as results."]}, "run_times": {"this_calculation": ["The learned potential PET-OMat, finite-difference Hessian to precondition DFT's relaxation, 4 runs (42 atoms): 12 to 18 s each on 4 vCPUs (Intel Xeon), summing to 59 s.", "VASP, rVV10 relaxation in a fixed cell for the elastic constants, 4 runs (42 atoms, 45 k-points): from 8.1 min (3 steps) to 66 min (13 steps) on 32 vCPUs, summing to 2.0 h.", "Together these used 65 vCPU-hours."]}}